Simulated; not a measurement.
{"formula": "Sc2PdAl8", "space_group": "P4/mmm", "property": "plasma frequency and Fermi velocity", "method": {"name": "r²SCAN", "program": "The DFT code and BoltzTraP2 26.3.1", "known_error": "In our tests on 28 metals, its plasma frequencies missed the measured ones by 13% in the median and were mostly too high, most of all in the magnets Fe and FeSn, at 1.7 and 2.6 times the measured."}, "notes": ["BoltzTraP2 interpolated the bands from 276 irreducible k-points. The sums over the Fermi surface are at 300 K, without spin–orbit coupling. The plasma frequency is Drude's, unscreened. All electrons are taken to have one mean free path λ, which isn't calculated. Correlations that make electrons heavier are left out."], "values": {"plasma_frequency_eV": 4.9, "rms_fermi_velocity_1e5_m_per_s": 7.42, "resistivity_times_mean_free_path_1e-16_ohm_m2": 15.9, "lowest_plasma_frequency_eV": 3.19, "highest_plasma_frequency_eV": 5.56, "resistivity_times_mean_free_path_along_best_axis_1e-16_ohm_m2": 12.8, "resistivity_times_mean_free_path_along_worst_axis_1e-16_ohm_m2": 30.2}, "structure": {"cell": {"a": 4.173, "c": 10.821}, "sites": [["Sc", "2g", 0, 0, 0.3147], ["Pd", "1a", 0, 0, 0], ["Al", "2e", 0, 0.5, 0.5], ["Al", "2h", 0.5, 0.5, 0.3093], ["Al", "4i", 0, 0.5, 0.1311]], "relaxed_in": "r²SCAN", "starting_structure": "a calculated one from the Alexandria database"}, "ground_state": {"method": "r²SCAN", "program": "dft", "energy_above_hull_meV_per_atom": 11, "magnetic_order": "none"}, "notes_on_the_results": {"notes": ["The plasma frequency is 5.56 eV in the ab plane and 3.19 along c, with a root mean square of 4.90. On their own k-mesh, these sums have 0.29 states per eV and atom at the Fermi level.", "The resistivity times λ is 12.8 × 10⁻¹⁶ Ω m² in the ab plane and 30.2 along c, with a harmonic mean of 15.9."]}, "run_times": {"this_property": ["r²SCAN single point with band energies (11 atoms, 256 k-points, bands at 50 k-points): 20 s on 4 vCPUs (AMD EPYC).", "r²SCAN single point with band energies, 4 runs (11 atoms, 256 k-points): from 7 s (bands at 115 k-points) to 15 s (bands at 320 k-points) on 16 vCPUs (AMD EPYC), summing to 44 s.", "BoltzTraP2, band interpolation and Boltzmann transport, 3 runs (11 atoms, 6 bands): from 6 s (276 irreducible k-points) to 9 s (115 irreducible k-points) on 4 vCPUs (AMD EPYC), summing to 23 s.", "Together these used 15 vCPU-minutes."]}}